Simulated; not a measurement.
{"formula": "K2HgSiTe4", "space_group": "I-42m", "property": "refractive index and optical absorption", "method": {"name": "r²SCAN+rVV10 by independent particles, moved to HSE06's gap, without excitons, local fields, phonons or spin–orbit coupling", "program": "dft", "known_error": "In our tests on 54 crystals with direct gaps over 1.2 eV, it missed the refractive index measured below the gap by 3% on average, while Abbe numbers were about a quarter too high, and absorption near the edge was often only half the measured."}, "notes": ["If p, d or f levels of Hg and Te form a band edge, spin–orbit coupling mixes them, which can brighten a weak or forbidden transition, though not one that parity forbids, and can shrink the spread between polarisations.", "The onsets share the error of HSE06's gap. In our tests on 150 semiconductors to which it gave 1 to 4 eV, HSE06 missed the measured gap by 0.3 eV on average, and was up to about 1 eV too narrow in ionic ones.", "Coordinates of k are in the reciprocal axes of the conventional cell.", "The remaining notes are on the crystal's structure and ground state.", "Without spin–orbit coupling, a narrow gap in r²SCAN+rVV10 of a compound of Sb, Te, Hg or Tl can be too wide as well as too narrow.", "With spin–orbit coupling a gap in r²SCAN+rVV10 is usually too narrow, so it needn't be nearer the real one than the gap without."], "caution": "Some of these results are doubtful; see the notes after them.", "values": {"refractive_index_at_long_wavelengths": 2.71, "electronic_permittivity": 7.33, "refractive_index_at_589_nm": 3.3, "refractive_index_at_589_nm_by_polarisation": {"across c": 3.14, "along c": 3.61}, "birefringence_at_long_wavelengths": 0.371, "birefringence_at_589_nm": 0.463, "abbe_number": null, "onset_of_direct_absorption_at_1_per_μm_eV": 1.71, "onset_above_band_gap_eV": 0.31, "onset_of_direct_absorption_at_10_per_μm_eV": 2.35, "direct_absorption_at_589_nm_per_μm": 6.7, "efficiency_of_an_ideal_solar_cell_0.5_μm_thick_by_direct_absorption_percent": 23.8}, "structure": {"cell": {"a": 8.491, "c": 7.214}, "sites": [["K", "4c", 0, 0.5, 0], ["Hg", "2a", 0, 0, 0], ["Si", "2b", 0, 0, 0.5], ["Te", "8i", 0.1677, 0.1677, 0.2838]], "relaxed_in": "r²SCAN+rVV10", "starting_structure": "a calculated one, made by putting other elements into a structure from the Materials Project or the Crystallography Open Database and relaxing it with the learned potential PET-OMat"}, "ground_state": {"method": "r²SCAN+rVV10", "program": "dft", "energy_above_hull_meV_per_atom": 0, "magnetic_order": "none"}, "notes_on_the_results": {"notes": ["Every transition is moved up by 0.42 eV, which makes the least direct gap 1.48 eV, as in HSE06. The band gap in HSE06 is 1.40 eV, and without phonons nothing is absorbed between the two.", "The transition across r²SCAN+rVV10's least direct gap, at the zone-boundary point k = (1, 0, 0), is weak: its Kane energy 2|p|²/m is 0.54 eV, as a mean over polarisations (0.81 across c and 0.00 along c). That is summed over the 3 transitions within about 0.03 eV of the lowest. The first transition at that point whose mean Kane energy is 1 eV or more lies 2.39 eV higher.", "Some polarisation reaches 1 per μm at 1.56 eV, and at 2.09 eV all of them do, a spread of 0.53 eV. By axis, it is first reached at 1.56 eV across c and 2.09 eV along c.", "Up to 8 eV, the mean ε₂, smoothed by 0.1 eV, has 5 peaks, of which the lowest in energy and the most prominent are 3.9 at 2.5 eV, 8.0 at 3.2 eV, 8.5 at 3.8 eV and 11 at 5.2 eV.", "Light of 589 nm lies above the direct gap, so the index there is the real part of a complex one, which we haven't tested and which can change fast with the wavelength. The mean index doesn't rise from 656 nm to 486, where it is 3.10 and 3.10, so it has no Abbe number.", "Sunlight (AM1.5G) offers 33.0 mA/cm² above the band gap of 1.40 eV, of which a film 500 nm thick on a mirror, with no reflection at its front, absorbs 23.7 by direct transitions. With only the radiative loss of a perfect absorber with that gap, a film's efficiency would be 23.8%.", "Spin–orbit coupling, which is left out, narrows the least direct gap by 0.08 eV, and may move the onsets by as much."]}, "run_times": {"this_property": ["HSE06 single point with band energies (8 atoms, 4×4×4 k-mesh, bands at 3 k-points): 96 s on 16 vCPUs (Intel Xeon).", "r²SCAN+rVV10 single point with independent-particle optics (8 atoms, 5×5×5 k-mesh, 99 bands, k·p interpolation between the k-points): 79 s on 4 vCPUs (Intel Xeon).", "r²SCAN+rVV10 single point with independent-particle optics (8 atoms, 5×5×5 k-mesh, 1 k-point for the optics, 14 empty bands): 43 s on 4 vCPUs (Intel Xeon).", "Together these used 34 vCPU-minutes."]}}